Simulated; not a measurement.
{"material": "amorphous In₀.₉P₀.₁O₁.₆ on Si", "family": "amorphous insulators on silicon, germanium and other cubic channels", "design": {"channel": "Si", "host": "In", "guest": "P", "share": 0.1, "nitrogen": 0}, "what": "one periodic stack of amorphous In₀.₉P₀.₁O₁.₆ and Si(001), with two interfaces", "formula": "In45O96P5Si88", "method": "A stack is periodic, with two abrupt interfaces on Si(001), and has no native oxide, interlayer, hydrogen or fixed charge. The insulator has just enough extra anions to take the electrons of the faces' cut bonds. The insulator was melted and quenched between the faces by the learned potential PET-MAD, with every mass set to 25 u, under restraints that keep the channel whole, its back bonds free of anions, the anions apart and the film unpolarised. Then r²SCAN relaxed it for up to about eight steps at one k-point, with the channel's inner planes held, and lined up the two sides by the potentials at their atoms. The insulator's edges are medians over 6 cells of the glass alone, which PET-MAD quenched and r²SCAN relaxed. They are from PBE0 with 1/ε∞ of exact exchange, in one snapshot of PET-MAD's zero-point and 300 K vibrations. The channel's edges are HSE06's at r²SCAN's lattice, with the valence edge raised as spin–orbit coupling raises r²SCAN's. The code is our DFT code, but for the channel's lattice and spin–orbit shift and the glass's ε∞, which are VASP's.", "check_against_measurements": {"summary": "This method failed its check, against internal photoemission from one group on 12 channels and photoemission from seven groups on silicon. Between channels, a change in the insulator's conduction edge over the channel's valence edge was 0.68 eV off (root mean square), where 0.5 was allowed and predicting no change gives 0.70. A change of insulator was 0.69 eV off for electrons, against 0.64, and 0.87 for holes, against 0.92. Without silica, both were about twice as far off as predicting no change. Against internal photoemission, the conduction edges of insulators other than silica lay 0.5 eV too low on silicon, on average, and 0.5 eV too high on germanium. Barriers for holes were 0.7 eV too high on average, and Al₂O₃'s and HfO₂'s on silicon 0.9 to 2.3 eV too high. Nine of the alloy channels weren't compared, SiGe among them. The channel's gap, which the barrier for electrons subtracts, is unchecked, as are the density, the permittivity and the bonds.", "properties": {}}, "caveats": ["The potential feels no long-range field, and it sets where the ions near the interface end up, and so the interface's dipole. Melting eight pairs again in r²SCAN moved their mean barriers by up to 0.7 eV, and the standard errors leave that out.", "A stack has a gap if r²SCAN gives it over 0.3 eV at its one k-point. The others are averaged in, and the mean is unsound if they are the majority.", "By our own rule, a cell is partly crystallised if its cations' strongest Bragg peak is over half a perfect crystal's. Glassy ones have 0.15 to 0.4 of it, and some lie between.", "The hybrid's gaps of these glasses can miss those of real films by about 2 eV either way. Silica's is 9.9 eV against a measured 8.9 (Afanas'ev and Stesmans, 2000)."], "this_stack": {"electron_barrier_ev": null, "hole_barrier_ev": null, "r2scan_gap_at_one_k_point_ev": 0.043}, "mean_of_all_stacks": {"electron_barrier_ev": null, "hole_barrier_ev": null, "percent_with_a_gap": 20.0}, "partly_crystallised": false, "strongest_bragg_peak_of_the_cations": 0.396, "mean_atom_of_the_channel_faces": {"bonds_to_insulator_anions": 2.188, "bonds_to_insulator_cations": 0.0, "bonds_along_the_face": 0.0, "share_with_under_four_bonds": 0.0}, "largest_force_left_ev_angstrom": 0.101, "quench_ps": 14.4, "structure_from_learned_potential": {"lattice_angstrom": [[10.88, 0.0, 0.0], [0.0, 10.88, 0.0], [0.0, 0.0, 32.213]], "sites_fractional": [["Si", 0.9867, 0.9838, 0.4242], ["Si", 0.281, 0.28, 0.4242], ["Si", 0.0007, 0.5158, 0.4192], ["Si", 0.1815, 0.7204, 0.4502], ["Si", 0.5242, 0.0218, 0.4189], ["Si", 0.6928, 0.2585, 0.4367], ["Si", 0.4701, 0.4974, 0.4163], ["Si", 0.7712, 0.783, 0.4191], ["Si", 0.122, 0.3721, 0.3826], ["Si", 0.3765, 0.1307, 0.3807], ["Si", 0.1303, 0.8597, 0.3895], ["Si", 0.3546, 0.6414, 0.3816], ["Si", 0.6166, 0.3795, 0.381], ["Si", 0.8852, 0.1283, 0.383], ["Si", 0.6278, 0.8812, 0.3768], ["Si", 0.8764, 0.6364, 0.3777], ["Si", 0.0029, 0.2502, 0.3381], ["Si", 0.2482, 0.9949, 0.3421], ["Si", 0.0074, 0.7562, 0.3381], ["Si", 0.2487, 0.5022, 0.3391], ["Si", 0.501, 0.2513, 0.3371], ["Si", 0.7548, 0.0079, 0.3377], ["Si", 0.4958, 0.7472, 0.3387], ["Si", 0.7493, 0.5009, 0.339], ["Si", 0.125, 0.125, 0.2955], ["Si", 0.375, 0.375, 0.2955], ["Si", 0.125, 0.625, 0.2955], ["Si", 0.375, 0.875, 0.2955], ["Si", 0.625, 0.125, 0.2955], ["Si", 0.875, 0.375, 0.2955], ["Si", 0.625, 0.625, 0.2955], ["Si", 0.875, 0.875, 0.2955], ["Si", 0.0, 0.0, 0.2533], ["Si", 0.25, 0.25, 0.2533], ["Si", 0.0, 0.5, 0.2533], ["Si", 0.25, 0.75, 0.2533], ["Si", 0.5, 0.0, 0.2533], ["Si", 0.75, 0.25, 0.2533], ["Si", 0.5, 0.5, 0.2533], ["Si", 0.75, 0.75, 0.2533], ["Si", 0.125, 0.375, 0.2111], ["Si", 0.375, 0.125, 0.2111], ["Si", 0.125, 0.875, 0.2111], ["Si", 0.375, 0.625, 0.2111], ["Si", 0.625, 0.375, 0.2111], ["Si", 0.875, 0.125, 0.2111], ["Si", 0.625, 0.875, 0.2111], ["Si", 0.875, 0.625, 0.2111], ["Si", 0.0, 0.25, 0.1689], ["Si", 0.25, 0.0, 0.1689], ["Si", 0.0, 0.75, 0.1689], ["Si", 0.25, 0.5, 0.1689], ["Si", 0.5, 0.25, 0.1689], ["Si", 0.75, 0.0, 0.1689], ["Si", 0.5, 0.75, 0.1689], ["Si", 0.75, 0.5, 0.1689], ["Si", 0.125, 0.125, 0.1266], ["Si", 0.375, 0.375, 0.1266], ["Si", 0.125, 0.625, 0.1266], ["Si", 0.375, 0.875, 0.1266], ["Si", 0.625, 0.125, 0.1266], ["Si", 0.875, 0.375, 0.1266], ["Si", 0.625, 0.625, 0.1266], ["Si", 0.875, 0.875, 0.1266], ["Si", 0.0041, 0.9942, 0.0846], ["Si", 0.252, 0.249, 0.0815], ["Si", 0.0023, 0.4932, 0.0816], ["Si", 0.2513, 0.7495, 0.0832], ["Si", 0.4972, 0.9979, 0.0819], ["Si", 0.7551, 0.2499, 0.0857], ["Si", 0.4995, 0.4987, 0.0847], ["Si", 0.752, 0.7506, 0.0842], ["Si", 0.1271, 0.3656, 0.0358], ["Si", 0.3775, 0.1267, 0.0366], ["Si", 0.1222, 0.8682, 0.0414], ["Si", 0.3742, 0.6185, 0.0411], ["Si", 0.6322, 0.3773, 0.0446], ["Si", 0.8803, 0.1229, 0.0452], ["Si", 0.6311, 0.8757, 0.0408], ["Si", 0.8752, 0.626, 0.0411], ["Si", 0.0145, 0.2112, 0.9962], ["Si", 0.2608, 0.0803, 0.9748], ["Si", 0.0224, 0.7218, 0.9986], ["Si", 0.2359, 0.5143, 0.9945], ["Si", 0.5408, 0.2325, 0.0017], ["Si", 0.7466, 0.0197, 0.0011], ["Si", 0.5194, 0.7298, 0.0026], ["Si", 0.7281, 0.5208, 0.0008], ["O", 0.8256, 0.6104, 0.5367], ["In", 0.3653, 0.0769, 0.4933], ["O", 0.3068, 0.7243, 0.481], ["In", 0.6042, 0.5463, 0.9171], ["O", 0.4814, 0.897, 0.6966], ["O", 0.9802, 0.4788, 0.8005], ["In", 0.7473, 0.0696, 0.8264], ["In", 0.9569, 0.7355, 0.5962], ["O", 0.1453, 0.8526, 0.802], ["O", 0.0333, 0.0645, 0.6318], ["O", 0.1269, 0.6172, 0.9943], ["O", 0.8796, 0.7584, 0.7926], ["O", 0.0917, 0.6217, 0.5643], ["O", 0.1254, 0.5796, 0.441], ["O", 0.5833, 0.154, 0.6611], ["O", 0.5937, 0.9971, 0.797], ["O", 0.0206, 0.373, 0.5265], ["O", 0.0025, 0.379, 0.7206], ["O", 0.4614, 0.7858, 0.9587], ["In", 0.9278, 0.034, 0.5718], ["O", 0.7684, 0.5347, 0.8247], ["O", 0.3853, 0.8596, 0.8005], ["O", 0.5713, 0.8787, 0.6154], ["O", 0.6337, 0.3811, 0.8876], ["In", 0.4783, 0.7359, 0.8489], ["O", 0.4613, 0.9423, 0.4575], ["O", 0.7621, 0.4702, 0.9543], ["O", 0.1987, 0.5819, 0.8244], ["O", 0.0505, 0.8919, 0.9024], ["O", 0.5956, 0.329, 0.5903], ["In", 0.2088, 0.5513, 0.6143], ["O", 0.2762, 0.1955, 0.6716], ["In", 0.2062, 0.0175, 0.6008], ["In", 0.6836, 0.5881, 0.6663], ["O", 0.8215, 0.9678, 0.9625], ["O", 0.0086, 0.1255, 0.7053], ["In", 0.7806, 0.7467, 0.8473], ["O", 0.2765, 0.7483, 0.7449], ["O", 0.3393, 0.411, 0.5983], ["O", 0.3714, 0.8362, 0.8903], ["O", 0.721, 0.8768, 0.7176], ["O", 0.2531, 0.0778, 0.835], ["O", 0.1049, 0.2329, 0.776], ["In", 0.2481, 0.5337, 0.8872], ["O", 0.6096, 0.7208, 0.8013], ["O", 0.9666, 0.7365, 0.9509], ["O", 0.4328, 0.1482, 0.745], ["In", 0.1711, 0.4034, 0.7989], ["In", 0.4172, 0.7691, 0.6406], ["O", 0.8353, 0.8649, 0.5617], ["In", 0.013, 0.3115, 0.5884], ["O", 0.8657, 0.8929, 0.4403], ["O", 0.7098, 0.7454, 0.465], ["O", 0.9561, 0.6935, 0.8735], ["O", 0.2686, 0.4188, 0.7426], ["In", 0.9995, 0.5661, 0.5115], ["O", 0.2508, 0.979, 0.751], ["In", 0.0483, 0.6741, 0.8005], ["O", 0.904, 0.4973, 0.4588], ["In", 0.1607, 0.2836, 0.7105], ["In", 0.3496, 0.0364, 0.6961], ["O", 0.0556, 0.6554, 0.6465], ["O", 0.1588, 0.6891, 0.9098], ["In", 0.4919, 0.9844, 0.5689], ["O", 0.088, 0.1459, 0.5585], ["O", 0.0405, 0.0456, 0.4662], ["In", 0.0581, 0.21, 0.4956], ["P", 0.8697, 0.433, 0.8264], ["O", 0.3799, 0.3883, 0.4366], ["In", 0.9601, 0.5155, 0.6808], ["O", 0.521, 0.1296, 0.5284], ["O", 0.504, 0.9942, 0.9265], ["O", 0.8958, 0.0727, 0.7856], ["O", 0.9444, 0.2433, 0.9532], ["O", 0.2447, 0.214, 0.4701], ["In", 0.4279, 0.2651, 0.6324], ["O", 0.2847, 0.4828, 0.9488], ["In", 0.4192, 0.0781, 0.8051], ["In", 0.9043, 0.0219, 0.9084], ["O", 0.4958, 0.2002, 0.8488], ["O", 0.0823, 0.7502, 0.489], ["O", 0.8307, 0.2161, 0.4224], ["In", 0.6722, 0.5634, 0.7667], ["P", 0.4097, 0.8933, 0.9312], ["O", 0.694, 0.3304, 0.4827], ["In", 0.4936, 0.4971, 0.5781], ["O", 0.3286, 0.6959, 0.585], ["O", 0.3113, 0.9526, 0.5407], ["In", 0.563, 0.271, 0.7273], ["O", 0.7925, 0.7155, 0.6293], ["In", 0.7648, 0.9109, 0.502], ["O", 0.8021, 0.9276, 0.8636], ["In", 0.1586, 0.7618, 0.6895], ["P", 0.964, 0.0345, 0.6727], ["In", 0.678, 0.7306, 0.5763], ["O", 0.6355, 0.7106, 0.8881], ["O", 0.3808, 0.0889, 0.609], ["O", 0.5462, 0.4172, 0.7756], ["O", 0.6136, 0.6187, 0.9832], ["In", 0.649, 0.9712, 0.6673], ["O", 0.747, 0.2689, 0.715], ["P", 0.0359, 0.7541, 0.9076], ["In", 0.8771, 0.7811, 0.7288], ["O", 0.5121, 0.2943, 0.9572], ["In", 0.6858, 0.2278, 0.5412], ["O", 0.8121, 0.0894, 0.5198], ["O", 0.5003, 0.3917, 0.6804], ["O", 0.8009, 0.5966, 0.7188], ["O", 0.6134, 0.1293, 0.4409], ["In", 0.8142, 0.3223, 0.9143], ["O", 0.6457, 0.1279, 0.9879], ["O", 0.3033, 0.6303, 0.6692], ["O", 0.549, 0.5683, 0.4532], ["O", 0.8278, 0.0534, 0.6606], ["O", 0.5521, 0.6393, 0.7189], ["O", 0.2601, 0.8976, 0.6552], ["O", 0.0806, 0.8839, 0.5778], ["In", 0.2099, 0.7775, 0.5405], ["O", 0.8053, 0.449, 0.6461], ["O", 0.9885, 0.9, 0.6865], ["O", 0.5524, 0.6285, 0.6217], ["O", 0.0385, 0.676, 0.7313], ["O", 0.0214, 0.1322, 0.8705], ["In", 0.9038, 0.2404, 0.7514], ["O", 0.4416, 0.5523, 0.8702], ["O", 0.1139, 0.0988, 0.9841], ["O", 0.2936, 0.9389, 0.9557], ["In", 0.5652, 0.8448, 0.7536], ["In", 0.3975, 0.526, 0.7141], ["O", 0.296, 0.1706, 0.937], ["O", 0.9156, 0.4151, 0.8709], ["In", 0.5037, 0.3879, 0.8383], ["In", 0.4999, 0.7419, 0.4834], ["O", 0.089, 0.4052, 0.6362], ["In", 0.0755, 0.0619, 0.8098], ["O", 0.8156, 0.3157, 0.8071], ["O", 0.5914, 0.8548, 0.5294], ["In", 0.557, 0.1765, 0.9096], ["P", 0.2623, 0.856, 0.7746], ["O", 0.2557, 0.3572, 0.8573], ["O", 0.5736, 0.605, 0.5332], ["In", 0.7153, 0.5361, 0.489], ["In", 0.7371, 0.2708, 0.6465], ["O", 0.8391, 0.2181, 0.591], ["In", 0.199, 0.1906, 0.8838], ["O", 0.7464, 0.1535, 0.8909]]}, "structure_after_r2scan": {"lattice_angstrom": [[10.88, 0.0, 0.0], [0.0, 10.88, 0.0], [0.0, 0.0, 32.213]], "sites_fractional": [["Si", 0.9808, 0.9861, 0.424], ["Si", 0.2757, 0.2818, 0.4232], ["Si", 0.9971, 0.5182, 0.4194], ["Si", 0.1646, 0.7263, 0.452], ["Si", 0.5178, 0.0215, 0.4181], ["Si", 0.6859, 0.2584, 0.4356], ["Si", 0.4637, 0.4996, 0.4144], ["Si", 0.7669, 0.7845, 0.4192], ["Si", 0.1179, 0.3743, 0.3823], ["Si", 0.3718, 0.1319, 0.3801], ["Si", 0.1259, 0.8586, 0.3907], ["Si", 0.3517, 0.6465, 0.3799], ["Si", 0.6118, 0.3817, 0.3805], ["Si", 0.8818, 0.1293, 0.3822], ["Si", 0.6236, 0.8812, 0.3766], ["Si", 0.8728, 0.6376, 0.3778], ["Si", 0.0015, 0.2499, 0.3377], ["Si", 0.2461, 0.9929, 0.3421], ["Si", 0.0064, 0.7556, 0.3382], ["Si", 0.2477, 0.5019, 0.3385], ["Si", 0.4996, 0.2502, 0.3367], ["Si", 0.7538, 0.0074, 0.3376], ["Si", 0.4964, 0.7463, 0.3376], ["Si", 0.7482, 0.5001, 0.3389], ["Si", 0.125, 0.125, 0.2955], ["Si", 0.375, 0.375, 0.2955], ["Si", 0.125, 0.625, 0.2955], ["Si", 0.375, 0.875, 0.2955], ["Si", 0.625, 0.125, 0.2955], ["Si", 0.875, 0.375, 0.2955], ["Si", 0.625, 0.625, 0.2955], ["Si", 0.875, 0.875, 0.2955], ["Si", 0.0, 0.0, 0.2533], ["Si", 0.25, 0.25, 0.2533], ["Si", 0.0, 0.5, 0.2533], ["Si", 0.25, 0.75, 0.2533], ["Si", 0.5, 0.0, 0.2533], ["Si", 0.75, 0.25, 0.2533], ["Si", 0.5, 0.5, 0.2533], ["Si", 0.75, 0.75, 0.2533], ["Si", 0.125, 0.375, 0.2111], ["Si", 0.375, 0.125, 0.2111], ["Si", 0.125, 0.875, 0.2111], ["Si", 0.375, 0.625, 0.2111], ["Si", 0.625, 0.375, 0.2111], ["Si", 0.875, 0.125, 0.2111], ["Si", 0.625, 0.875, 0.2111], ["Si", 0.875, 0.625, 0.2111], ["Si", 0.0, 0.25, 0.1689], ["Si", 0.25, 0.0, 0.1689], ["Si", 0.0, 0.75, 0.1689], ["Si", 0.25, 0.5, 0.1689], ["Si", 0.5, 0.25, 0.1689], ["Si", 0.75, 0.0, 0.1689], ["Si", 0.5, 0.75, 0.1689], ["Si", 0.75, 0.5, 0.1689], ["Si", 0.125, 0.125, 0.1266], ["Si", 0.375, 0.375, 0.1266], ["Si", 0.125, 0.625, 0.1266], ["Si", 0.375, 0.875, 0.1266], ["Si", 0.625, 0.125, 0.1266], ["Si", 0.875, 0.375, 0.1266], ["Si", 0.625, 0.625, 0.1266], ["Si", 0.875, 0.875, 0.1266], ["Si", 0.0051, 0.9942, 0.0849], ["Si", 0.2503, 0.25, 0.0817], ["Si", 0.0001, 0.4954, 0.0817], ["Si", 0.2503, 0.7495, 0.0833], ["Si", 0.4962, 0.9986, 0.0821], ["Si", 0.7564, 0.2497, 0.086], ["Si", 0.4987, 0.5003, 0.0851], ["Si", 0.7496, 0.7525, 0.0841], ["Si", 0.1222, 0.3661, 0.0363], ["Si", 0.3787, 0.1302, 0.0373], ["Si", 0.1264, 0.8733, 0.0412], ["Si", 0.3707, 0.6167, 0.0411], ["Si", 0.6343, 0.3804, 0.0461], ["Si", 0.8809, 0.1217, 0.0455], ["Si", 0.6274, 0.8767, 0.0403], ["Si", 0.874, 0.63, 0.0411], ["Si", 0.0127, 0.2117, 0.9962], ["Si", 0.2653, 0.082, 0.9759], ["Si", 0.024, 0.7258, 0.9999], ["Si", 0.2304, 0.5121, 0.9954], ["Si", 0.542, 0.2382, 0.0038], ["Si", 0.7446, 0.0214, 0.0019], ["Si", 0.5145, 0.7285, 0.0033], ["Si", 0.7275, 0.5234, 0.0018], ["O", 0.808, 0.6013, 0.5374], ["In", 0.3562, 0.0748, 0.4935], ["O", 0.2919, 0.73, 0.4812], ["In", 0.6031, 0.5521, 0.9178], ["O", 0.4734, 0.8949, 0.6978], ["O", 0.9794, 0.4838, 0.8031], ["In", 0.7428, 0.0749, 0.8306], ["In", 0.9465, 0.7384, 0.5994], ["O", 0.1432, 0.8554, 0.8049], ["O", 0.0225, 0.0667, 0.6332], ["O", 0.1256, 0.619, 0.9937], ["O", 0.8786, 0.7669, 0.7951], ["O", 0.0769, 0.6225, 0.5662], ["O", 0.1224, 0.5839, 0.4398], ["O", 0.5718, 0.1513, 0.6617], ["O", 0.5936, 0.9942, 0.8013], ["O", 0.0153, 0.3729, 0.5273], ["O", 0.9901, 0.3795, 0.7214], ["O", 0.4555, 0.7766, 0.9579], ["In", 0.9144, 0.0343, 0.5727], ["O", 0.7694, 0.5446, 0.8265], ["O", 0.38, 0.8693, 0.7991], ["O", 0.5616, 0.8766, 0.6157], ["O", 0.6277, 0.3884, 0.8878], ["In", 0.481, 0.7421, 0.8514], ["O", 0.4524, 0.9428, 0.4565], ["O", 0.7639, 0.4767, 0.955], ["O", 0.1957, 0.583, 0.8268], ["O", 0.0566, 0.9063, 0.9051], ["O", 0.5817, 0.3274, 0.5906], ["In", 0.1962, 0.5503, 0.6159], ["O", 0.2674, 0.1959, 0.674], ["In", 0.1945, 0.0186, 0.6018], ["In", 0.6706, 0.5868, 0.6681], ["O", 0.8183, 0.9695, 0.963], ["O", 0.9966, 0.1271, 0.7067], ["In", 0.7854, 0.7557, 0.8504], ["O", 0.2692, 0.7457, 0.7475], ["O", 0.3259, 0.4105, 0.6002], ["O", 0.3813, 0.8586, 0.89], ["O", 0.7136, 0.8771, 0.7187], ["O", 0.2482, 0.0851, 0.8341], ["O", 0.0971, 0.2374, 0.7777], ["In", 0.2462, 0.5415, 0.8894], ["O", 0.6029, 0.7223, 0.8021], ["O", 0.973, 0.7454, 0.9517], ["O", 0.4297, 0.1384, 0.7471], ["In", 0.1687, 0.4052, 0.8011], ["In", 0.4066, 0.7668, 0.6408], ["O", 0.8239, 0.8609, 0.5623], ["In", 0.0009, 0.3106, 0.5893], ["O", 0.8595, 0.8956, 0.4398], ["O", 0.7062, 0.7445, 0.4649], ["O", 0.9675, 0.707, 0.8745], ["O", 0.2567, 0.421, 0.7435], ["In", 0.9841, 0.5638, 0.5138], ["O", 0.2312, 0.9742, 0.7486], ["In", 0.0462, 0.6792, 0.8032], ["O", 0.9001, 0.498, 0.4587], ["In", 0.1494, 0.284, 0.7122], ["In", 0.3416, 0.035, 0.6971], ["O", 0.0443, 0.6558, 0.6491], ["O", 0.1699, 0.706, 0.911], ["In", 0.4806, 0.9839, 0.5696], ["O", 0.0775, 0.1454, 0.5597], ["O", 0.034, 0.0481, 0.4662], ["In", 0.0566, 0.2097, 0.4971], ["P", 0.8671, 0.4403, 0.8287], ["O", 0.374, 0.391, 0.4353], ["In", 0.9462, 0.5132, 0.6812], ["O", 0.5103, 0.1282, 0.5286], ["O", 0.5132, 0.9918, 0.9359], ["O", 0.8887, 0.0795, 0.7886], ["O", 0.9378, 0.2379, 0.9532], ["O", 0.2391, 0.2158, 0.469], ["In", 0.4176, 0.2649, 0.6337], ["O", 0.2711, 0.4746, 0.9491], ["In", 0.4197, 0.0764, 0.8084], ["In", 0.9086, 0.0361, 0.912], ["O", 0.4905, 0.1955, 0.8534], ["O", 0.0647, 0.7472, 0.4909], ["O", 0.8237, 0.2183, 0.4202], ["In", 0.6614, 0.5605, 0.7696], ["P", 0.4133, 0.8956, 0.9342], ["O", 0.6865, 0.3295, 0.4816], ["In", 0.48, 0.4951, 0.5783], ["O", 0.3146, 0.6935, 0.586], ["O", 0.2996, 0.9514, 0.5411], ["In", 0.5513, 0.2724, 0.7304], ["O", 0.7799, 0.7128, 0.6303], ["In", 0.753, 0.9081, 0.5027], ["O", 0.8142, 0.9364, 0.8657], ["In", 0.1506, 0.7623, 0.6916], ["P", 0.953, 0.036, 0.6741], ["In", 0.6663, 0.7266, 0.5765], ["O", 0.6399, 0.7171, 0.8895], ["O", 0.3687, 0.0899, 0.6095], ["O", 0.534, 0.4156, 0.7796], ["O", 0.6106, 0.6188, 0.9843], ["In", 0.6389, 0.9686, 0.6679], ["O", 0.7353, 0.2685, 0.7168], ["P", 0.0451, 0.7681, 0.9093], ["In", 0.8681, 0.78, 0.7312], ["O", 0.5156, 0.3022, 0.9593], ["In", 0.674, 0.2267, 0.5414], ["O", 0.799, 0.0857, 0.5203], ["O", 0.488, 0.3898, 0.6825], ["O", 0.7921, 0.5965, 0.7205], ["O", 0.6084, 0.1281, 0.4398], ["In", 0.8055, 0.3268, 0.9159], ["O", 0.648, 0.1345, 0.9895], ["O", 0.2927, 0.6298, 0.6705], ["O", 0.5407, 0.5717, 0.4515], ["O", 0.8167, 0.0555, 0.6617], ["O", 0.5443, 0.6361, 0.7202], ["O", 0.2509, 0.8957, 0.6558], ["O", 0.0681, 0.8845, 0.5793], ["In", 0.1963, 0.7775, 0.542], ["O", 0.7907, 0.4468, 0.6475], ["O", 0.977, 0.9013, 0.6872], ["O", 0.5418, 0.6255, 0.6219], ["O", 0.0324, 0.6814, 0.7344], ["O", 0.0247, 0.1437, 0.8723], ["In", 0.8925, 0.2434, 0.7533], ["O", 0.4378, 0.5639, 0.8746], ["O", 0.1171, 0.1061, 0.9819], ["O", 0.2958, 0.9382, 0.9584], ["In", 0.559, 0.849, 0.7555], ["In", 0.3874, 0.5271, 0.7159], ["O", 0.3088, 0.1654, 0.9365], ["O", 0.9109, 0.4206, 0.8732], ["In", 0.4827, 0.3862, 0.8428], ["In", 0.4866, 0.7411, 0.4834], ["O", 0.0746, 0.4056, 0.6374], ["In", 0.0684, 0.0675, 0.8119], ["O", 0.8116, 0.3246, 0.8088], ["O", 0.5788, 0.8527, 0.5292], ["In", 0.5503, 0.1736, 0.9141], ["P", 0.2543, 0.8585, 0.775], ["O", 0.2688, 0.3613, 0.8579], ["O", 0.5569, 0.6035, 0.5326], ["In", 0.7009, 0.5341, 0.4888], ["In", 0.7248, 0.2679, 0.648], ["O", 0.8273, 0.2175, 0.5918], ["In", 0.2057, 0.1936, 0.8848], ["O", 0.7405, 0.1575, 0.8935]]}, "definitions": "The barrier for holes is the channel's valence edge less the insulator's, and that for electrons is the insulator's conduction edge less the channel's. By our own rule, the glass's valence edge passes over one filled level for every 20 anions, which in oxides usually puts it 0.2 to 0.7 eV under the highest, and with nitrogen can put it further. Its conduction edge passes over up to as many empty levels that are spread over fewer than ten atoms.", "notes_on_the_results": {"why_null": "Most of this design's stacks have no gap, so charge can cross their interfaces and pin the line-up. The mean barriers are left null, as are those of each stack with no gap."}, "run_times": ["r²SCAN and HSE06 on the channel's crystal in our DFT code (8 atoms): 26 s on 16 vCPUs (Intel Xeon).", "melt, quench and vibrations of the glass with PET-MAD, 6 runs (114 atoms): 1,797 to 3,970 s each on 4 vCPUs (AMD EPYC).", "r²SCAN relaxation of the glass in our DFT code, 6 runs (114 atoms): 369 to 705 s each on 16 vCPUs (AMD EPYC, Intel Xeon).", "levels of the glass in our DFT code, once with HSE06 and twice with dielectric-dependent PBE0, 6 runs (114 atoms): 285 to 582 s each on 16 vCPUs (AMD EPYC).", "melt and quench of the insulator on the channel with PET-MAD, 10 runs (234 atoms): 778 to 1,244 s each on 16 vCPUs (AMD EPYC).", "r²SCAN relaxation of the stack in our DFT code, 10 runs (234 atoms): 171 to 320 s each on 16 vCPUs (AMD EPYC, Intel Xeon)."]}